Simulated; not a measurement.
{"material": "amorphous Si₂₄S₅₃Se₁₃Te₁₀", "family": "infrared chalcogenide glasses", "design": {"base": "S", "second": "Si", "second_percent": 24, "third": "Se", "third_percent": 13, "fourth": "Te", "fourth_percent": 10}, "nominal_atomic_percent": {"S": 53.0, "Se": 13.0, "Si": 24.0, "Te": 10.0}, "method": "A learned potential (a NEP) cooled 6 melts of about 100 atoms (starting temperature 1200 K) at 0.7 K/ps, under 0.3 GPa, and another, PET-MAD, annealed them. r²SCAN+rVV10 then relaxed each glass's atoms and volume at 0 K. The melts were cooled under a load, which was chosen to bring six trial glasses near their measured densities. So fast a quench leaves more disorder than a real glass has, and the composition may really crystallise or unmix. VASP then calculated the cells in r²SCAN+rVV10 at one k-point, without spin. A cell counts as relaxed if no force is over 0.15 eV/Å. A learned potential proposes how the ions follow a strain or a field, and directions in which it slides are pinned. That can leave one cell's modulus a fifth too high. The moduli are Voigt's averages, an upper bound. Neighbours are counted within 0.4 Å of the sum of their covalent radii but not across four-membered rings, and their means are over the atoms. The mean bond length averages each kind of bond's median. The formation energy is from the elements' crystals and molecules, whose runs had their own cutoff and k-meshes, with no correction. The electrons' responses are plain r²SCAN's. The spectrum is of independent electrons on a finer mesh, with the empty bands raised by HSE06's shift. Tauc's line is fitted where α is 100,000 to 400,000 per cm. The index is at 1550 nm, from that spectrum alone. The index leaves out the defects' absorption, below the Tauc gap or under 0.25 eV in r²SCAN. A nearly gapless cell's index can be a fifth from the others'.", "check_against_measurements": {"summary": "Against measurements on chalcogenide films and glasses, this method's mean error, and its root-mean-square error in a change, were: density 3% low and 4% (32 cases, and 1 with no value); Young's modulus 14% low and 20% (32 cases); index 7% high and 11% (18 cases); dielectric constant κ 4% high and 24% (8 cases, and 2 with no value); Tauc gap 22% low and 29% (27 cases). Over amorphous materials of all sorts, they were 1% high and 2% for 50 bond lengths, and 1% high and 13% for 53 coordination numbers. Between like materials the Tauc gap did no better than predicting no change. There were too few cases to judge dielectric constant κ. No formation energy or thermal conductivity was compared.", "properties": {"density": {"bar": "met", "least_change_taken_as_resolved": "10%"}, "Young's modulus": {"bar": "missed, with an error in a change of 20%, against a bar of 13% and 44% for predicting no change", "least_change_taken_as_resolved": "22%"}, "refractive index": {"bar": "missed, with an error in a change of 11%, against a bar of 3.5% and 22% for predicting no change", "least_change_taken_as_resolved": "13%"}, "mean bond length": {"bar": "missed, with an error in a change of 2.7% among films, against a bar of 2% and 22% for predicting no change", "least_change_taken_as_resolved": "4%"}, "mean coordination number": {"bar": "missed, with an error in a change of 13% (15% among films), against a bar of 10% and 69% for predicting no change", "least_change_taken_as_resolved": "17%"}}, "failed": {"Tauc gap, between like materials": "an error in a change of 29%, against a bar of 9% and 24% for predicting no change"}}, "remarks": ["Tauc's line is fitted to the cells' mean r²SCAN spectrum of independent electrons, raised by that much, where α is 100,000 to 400,000 cm⁻¹."], "density_g_per_cm3": {"mean": 2.64, "standard_error": 0.029, "cells": 6}, "youngs_modulus_gpa": {"mean": 12.347, "standard_error": 0.801, "cells": 5}, "refractive_index": {"mean": 2.131, "standard_error": 0.025, "cells": 4}, "static_dielectric_constant": {"mean": 5.984, "standard_error": 0.162, "cells": 3}, "tauc_gap_ev": {"mean": 1.69, "standard_error": 0.154, "cells": 4}, "mean_coordination": {"mean": 2.5, "standard_error": 0.005, "cells": 6}, "mean_bond_length_angstrom": {"mean": 2.216, "standard_error": 0.004, "cells": 6}, "formation_energy_ev_per_atom": {"mean": -0.413, "standard_error": 0.006, "cells": 6}, "reuss_lower_bound_on_youngs_modulus_gpa": 9.36, "neighbours": {"S": {"S": {"number": 0.195, "median_distance_angstrom": 2.067}, "Se": {"number": 0.079, "median_distance_angstrom": 2.234}, "Si": {"number": 1.566, "median_distance_angstrom": 2.136}, "Te": {"number": 0.157, "median_distance_angstrom": 2.433}}, "Se": {"S": {"number": 0.321, "median_distance_angstrom": 2.234}, "Se": {"number": 0.154, "median_distance_angstrom": 2.375}, "Si": {"number": 0.987, "median_distance_angstrom": 2.283}, "Te": {"number": 0.538, "median_distance_angstrom": 2.57}}, "Si": {"S": {"number": 3.458, "median_distance_angstrom": 2.136}, "Se": {"number": 0.535, "median_distance_angstrom": 2.283}}, "Te": {"S": {"number": 0.833, "median_distance_angstrom": 2.433}, "Se": {"number": 0.7, "median_distance_angstrom": 2.57}, "Te": {"number": 0.667, "median_distance_angstrom": 2.795}}}, "spectrum": {"note": "Near and below the gap it includes the defect states that so fast a quench leaves.", "photon_energy_ev": [0.7, 1.2, 1.7, 2.2, 2.7, 3.2, 3.7, 4.2, 4.7], "epsilon_2": [1.187, 0.235, 0.266, 0.541, 1.252, 2.093, 2.37, 3.136, 3.485]}, "notes_on_the_results": {"remarks": ["Cell 3 gave no elastic constants. They came out unstable, which this method's noise can cause.", "Cell 4 gave no response to a field. Its gap in r²SCAN is under 0.25 eV, which is too narrow for a finite field.", "HSE06's highest filled and lowest empty levels at Γ, which may be a defect's, lie 1.38, 1.45, 1.69, 0.08 eV apart in the cells. It puts the six levels on each side of the gap 0.59 eV further apart, on average, than r²SCAN does.", "The cells' own indices are 2.126, 2.107, 2.088, 2.202, and those cells' mean density is 2.662 g/cm³."]}, "run_times": ["melt and quench on a learned NEP in LAMMPS, and an anneal on PET-MAD-S 1.6, 6 runs (100 atoms): 736 to 1,701 s each on 4 vCPUs (AMD EPYC, Intel Xeon).", "r²SCAN+rVV10 relaxation in VASP, 6 runs (100 atoms): 482 to 2,722 s each on 16 vCPUs (AMD EPYC, Intel Xeon).", "r²SCAN response to a field in VASP, 3 runs (100 atoms): 1,553 to 2,717 s each on 16 vCPUs (AMD EPYC).", "r²SCAN+rVV10 force constants in VASP, 3 runs (100 atoms): 514 to 1,207 s each on 16 vCPUs (AMD EPYC, Intel Xeon).", "r²SCAN+rVV10 elastic constants in VASP, 5 runs (100 atoms): 809 to 6,068 s each on 16 vCPUs (AMD EPYC, Intel Xeon).", "HSE06 levels in VASP, 4 runs (100 atoms): 176 to 1,675 s each on 16 vCPUs (AMD EPYC).", "r²SCAN optical spectrum in VASP, 4 runs (100 atoms): 550 to 1,157 s each on 16 vCPUs (AMD EPYC, Intel Xeon).", "r²SCAN+rVV10 elastic constants in VASP, with no result: 1,926 s on 16 vCPUs (AMD EPYC).", "r²SCAN response to a field in VASP, with no result: 119 s on 16 vCPUs (Intel Xeon)."]}